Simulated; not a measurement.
{"formula": "RbPbCl3", "space_group": "Pm-3m", "property": "dielectric response", "method": {"name": "r²SCAN perturbation theory for the field, and r²SCAN+rVV10 finite displacements for the vibrations, at 0 K", "program": "dft", "known_error": "In our tests of r²SCAN on salts of Pb or Bi, without spin–orbit coupling, no electronic permittivity under 10 was compared with a measurement."}, "notes": ["The indices and the reflectance, at normal incidence, hold well below the gap and above the vibrations, and the polarisability is by Clausius and Mossotti's relation.", "Tensors have x along a and y in the plane of a and b, and a Born tensor is that of the atom at its site's listed position, with a row for each direction of the field.", "The listed frequencies are harmonic, at Γ and transverse, with each degenerate set given once, and a negative one is imaginary. Stability away from Γ wasn't calculated.", "The remaining notes are on the crystal's structure and ground state.", "Without spin–orbit coupling, the gap in r²SCAN+rVV10 of a halide of Tl or Pb is typically about 10% too narrow.", "With spin–orbit coupling a gap in r²SCAN+rVV10 is usually too narrow, so it needn't be nearer the real one than the gap without."], "caution": "Some of these results are doubtful; see the notes after them.", "values": {"static_permittivity": null, "electronic_permittivity": 3.52, "ionic_permittivity": null, "refractive_index": 1.88, "principal_refractive_indices": [1.876, 1.876, 1.876], "birefringence": 0.0, "reflectance_below_the_gap": 0.093, "electronic_polarisability_Å3_per_formula_unit": 19.3, "static_permittivity_tensor": null, "electronic_permittivity_tensor": [[3.52, 0, 0], [0, 3.52, 0], [0, 0, 3.52]], "born_charges_e": [{"site": "Rb", "mean": 1.26}, {"site": "Pb", "mean": 3.88}, {"site": "Cl", "mean": -1.71, "tensor": [[-3.78, 0, 0], [0, -0.68, 0], [0, 0, -0.68]]}], "infrared_active_frequencies_cm-1": [-39, 53, 148], "permittivity_that_each_adds": null, "other_optical_frequencies_cm-1": [-17], "highest_polar_longitudinal_frequency_cm-1": 248}, "structure": {"cell": {"a": 5.612}, "sites": [["Rb", "1a", 0, 0, 0], ["Pb", "1b", 0.5, 0.5, 0.5], ["Cl", "3c", 0, 0.5, 0.5]], "relaxed_in": "r²SCAN+rVV10", "starting_structure": "a calculated one from the Materials Cloud three-dimensional crystals database, as copied in the data set Massive Atomic Diversity"}, "ground_state": {"method": "r²SCAN+rVV10", "program": "dft", "energy_above_hull_meV_per_atom": 91, "magnetic_order": "none"}, "notes_on_the_results": {"notes": ["The static permittivity is too unsure to count as a result. A vibration at Γ is imaginary, at 39i cm⁻¹, so in r²SCAN+rVV10 the crystal would distort, unless zero-point motion or heat holds it. The ions' response holds only at a minimum. Moving the atoms along the vibration at 39i cm⁻¹ would lower the space group to P4mm, R3m or Amm2, or further, depending on how its components are combined. From the electrons and the real vibrations alone, the static permittivity would be 10.1. That leaves out a polar vibration that came out imaginary or at zero, so a real crystal's value may be far higher for a field along that vibration's dipole.", "The lowest optical vibration's kinetic energy is 59% Rb and 40% Cl, and the highest one's 87% Cl and 13% Pb.", "Spin–orbit coupling more than halves the gap in r²SCAN+rVV10, so these values, which leave it out, may be far off.", "The structure's symmetry forbids piezoelectricity.", "The remaining notes are on the crystal's structure and ground state.", "Another structure of this formula, one built by analogy with a form of RbPbI₃, in space group Pnma, lies 72 meV per atom below the crystal."]}, "run_times": {"this_property": ["r²SCAN+rVV10 finite-difference Γ-point phonons with their ground state (5 atoms, 5×5×5 k-mesh): 12 s on 16 vCPUs (AMD EPYC).", "r²SCAN DFPT permittivity and Born charges with their ground state (5 atoms, 5×5×5 k-mesh, 7×7×7 k-mesh for the density and further k-points of its own for the field's response): 31 s on 4 vCPUs (AMD EPYC).", "Together these used 5.3 vCPU-minutes."]}}